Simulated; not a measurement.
{"formula": "LaAlO3", "space_group": "Pm-3m", "property": "barrier to an ion's migration", "of": {"ion": "La", "charge": 3, "mechanism": "vacancy", "path": "the easiest"}, "method": {"name": "r²SCAN in a supercell, on paths from nudged elastic bands in the learned potential PET-MAD", "program": "The DFT code, with UPET 0.3.1 and ASE 3.30 for the paths"}, "notes": ["The barrier is the least energy, above the lowest form of one isolated vacancy, at which the hops that were found join into an endless path. The energy to make the vacancy, its binding to other defects, and zero-point motion are left out.", "The supercell has 80 atoms and repeats every 10.7 Å, with the crystal's lattice held. The vacancy is made by removing La³⁺, against a uniform background charge, so no polaron goes with it. A real vacancy may take a lower charge than that.", "The potential's own values and the size corrections come from structures that the learned potential PET-MAD relaxed and DFT didn't. The potential was trained on r²SCAN, and has no notion of charge.", "Each energy has its own size correction, for the strain between the defect and its periodic copies, which the potential finds in a cell of 320 atoms. By a sum over point charges, the charge's interaction with its copies makes the barrier too high by about 2.0 eV divided by the static permittivity, which wasn't calculated.", "Fixed settings of the search for hops, unless a run says otherwise: BFGS relaxes the defect's forms to 0.015 eV/Å or for 150 steps, whichever comes first. A band starts with 5 to 9 images between its ends, and has springs of 1 eV/Å² and the improved tangent. FIRE moves it to 0.3 eV/Å or for 25 steps, and then, with its top image climbing and looser limits for the others, to 0.04 eV/Å or for 80 steps. A band that passes a resting place is split there. A top image that hasn't settled is then moved on its own, by BFGS. A hop is given up if its ends relax to other places, if over 0.12 eV/Å is left on its top image, or if an atom jumps over 2.2 Å between images. In a larger cell BFGS relaxes each form and saddle to 0.01 eV/Å or for 110 steps, with a saddle kept from moving along its band. Any band still running 120 minutes into the search is stopped, and so is any relaxation at 180 minutes.", "Fixed settings of DFT's correction of a hop: it takes up to 10 quasi-Newton steps, which start from the potential's force constants and move no atom over 0.2 Å. They end once the next is predicted to change the energy by under 0.02 eV, or 0.06 after the last that is allowed, and that change is added. A saddle whose first forces reach 0.15 eV/Å (rms) is also tested by a step off it, if any step is left.", "The remaining notes are on the crystal's structure and ground state.", "A measured crystal that otherwise matches it is reported with a distortion to a lower symmetry, which the calculated one lacks.", "The gap in r²SCAN is typically 20 to 30% too narrow, by our tests."], "caution": "Some of these results are doubtful; see the notes after them.", "values": {"barrier_eV": 4.93, "path_crosses_the_crystal": "in all three directions", "hops_calculated_in_DFT": [{"between": "two La sites", "length_Å": 3.79, "direction": "along ⟨100⟩", "saddle_above_the_lowest_form_eV": 4.93}], "neighbours_of_the_moving_ion": {"at_the_limiting_saddle": "4 O at 2.21 Å and 4 Al at 2.89 Å", "nearest_other_atom_there": "O at 3.15 Å", "nearest_O_there_had_they_not_moved": "1.89 Å", "nearest_O_when_it_is_on_its_lattice_site": "12 at 2.68 Å"}, "size_correction_in_the_barrier_eV": -0.19, "by_the_learned_potential_alone": {"barrier_eV": 4.68, "energies_along_the_limiting_hop_without_size_correction_eV": [0.01, 0.29, 1.69, 3.74, 4.88, 3.63, 1.58, 0.26, 0.02], "limiting_hop_bows_by_Å": 0.0}}, "structure": {"cell": {"a": 3.787}, "sites": [["La", "1a", 0, 0, 0], ["Al", "1b", 0.5, 0.5, 0.5], ["O", "3c", 0, 0.5, 0.5]], "relaxed_in": "r²SCAN", "starting_structure": "a calculated one from the Materials Project"}, "ground_state": {"method": "r²SCAN", "program": "dft", "energy_above_hull_meV_per_atom": 0, "magnetic_order": "none"}, "notes_on_the_results": {"notes": ["In PET-MAD the perfect supercell is slightly unstable: relaxed from small random shifts, its atoms end up to 0.13 Å from their sites, and its energy falls by 0.9 meV per atom, or 0.07 eV in all. The hops are those of the distorted supercell, with one of each kind standing for the rest.", "For the vacancy, DFT's energy is that of a structure which the potential relaxed and DFT didn't, since DFT's forces on it were already small.", "On the potential's vacancy and saddle, r²SCAN found forces of 0.07 eV/Å (rms). Relaxing the saddle in r²SCAN moved atoms by up to 0.03 Å. That took 1 step for the saddle.", "The potential's own barrier is rough, as any over 3 eV is, since a potential learns few cells that are so squeezed.", "In the supercell the potential has 4.88 eV for the saddle that limits its own easiest path, and on the same structures, with no atom moved, a second potential, PET-OMat, has 4.72 eV.", "The search follows a limited number of forms and hops, and can miss a lower path. Of 2 candidate hops, 1 was followed to a saddle."]}, "run_times": {"this_property": ["The learned potential PET-MAD, relaxations and nudged elastic bands for a vacancy's hops (79 atoms, at least 1 path, minima and saddles relaxed again with 319 atoms): 3.4 min on 16 vCPUs (AMD EPYC).", "The learned potential PET-MAD, finite-difference Hessian to precondition DFT's steps, 2 runs (79 atoms): 2.3 min each on 4 vCPUs (AMD EPYC).", "r²SCAN single point, 3 runs (79 atoms, 1 k-point, charged cell): 18 to 20 s each on 4 vCPUs (AMD EPYC), summing to 57 s.", "Together these used 77 vCPU-minutes."]}}